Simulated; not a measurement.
{"formula": "P2O3F4", "space_group": "Pcca", "property": "effective masses", "method": {"name": "r²SCAN+rVV10 without spin–orbit coupling or phonons, as the bare bands' conductivity masses, averaged over each edge's carriers at 300 K", "program": "The DFT code and BoltzTraP2 26.3.1"}, "notes": ["A carrier's mass is the harmonic mean over directions.", "The distance to the next band is the least at one k-point, among the states within 0.1 eV of the edge.", "Values are capped at 50 mₑ. A heavier mass is only rough, and the interpolation's noise can make it far too light.", "The remaining notes are on the crystal's structure and ground state.", "In a crystal of molecules, the gap in r²SCAN+rVV10 was typically 35 to 45% narrower than by G₀W₀ in our tests."], "caution": "Some of these results are doubtful; see the notes after them.", "values": {"electron_mass_mₑ": 0.62, "electron_masses_by_direction_mₑ": {"along a": 0.61, "along c": 0.62, "along b": 0.65}, "electron_density_of_states_mass_mₑ": 0.62, "effective_density_of_conduction_states_at_300_K_per_cm3": 1.2e+19, "conduction_bottom_at": "Γ", "distance_to_the_next_conduction_band_eV": 0.78, "hole_mass_mₑ": 5.6, "hole_masses_by_direction_mₑ": {"along a": 3.5, "along c": 4.3, "along b": "over 50"}, "hole_density_of_states_mass_mₑ": 7.8, "effective_density_of_valence_states_at_300_K_per_cm3": 5.5e+20, "valence_top_at": "Γ", "distance_to_the_next_valence_band_eV": 0.0}, "structure": {"cell": {"a": 12.048, "b": 6.379, "c": 6.247}, "sites": [["P", "8f", 0.1017, 0.1911, 0.1163], ["O", "4c", 0, 0.2742, 0.25], ["O", "8f", 0.1135, 0.0311, 0.5767], ["F", "8f", 0.0917, 0.3323, 0.9196], ["F", "8f", 0.1983, 0.2969, 0.2318]], "relaxed_in": "r²SCAN+rVV10", "starting_structure": "a measured one from the Crystallography Open Database"}, "ground_state": {"method": "r²SCAN+rVV10", "program": "dft", "energy_above_hull_meV_per_atom": 2, "magnetic_order": "none"}, "notes_on_the_results": {"notes": ["Holes, whose edge lies at Γ: 3.48 mₑ along a, 4.29 along c and 88 along b, with a harmonic mean of 5.65. Their density-of-states mass, with all bands and valleys, is 7.79 mₑ. At the edge's own wavevector, the next band lies 0.04 eV lower. Among the states within 0.1 eV of the edge, that vertical distance falls to zero.", "The remaining notes are on the crystal's structure and ground state.", "Its volume ends 7% smaller than in the measured structure from which it began. The calculation leaves out thermal and zero-point expansion."], "on_the_method": {"known_error": "We have no test on crystals of molecules or on bands as narrow as its holes', whose masses depend strongly on the functional, and whose real carriers often hop as small polarons."}}, "run_times": {"this_property": ["r²SCAN+rVV10 single point with band energies, 6 runs (36 atoms, 18 k-points): from 9 s (bands at 30 k-points) to 34 s (bands at 320 k-points) on 16 vCPUs (AMD EPYC), summing to 2.3 min.", "BoltzTraP2, band interpolation and Boltzmann transport (36 atoms, 10 bands, 484 irreducible k-points): 11 s on 4 vCPUs (Intel Xeon).", "Together these used 38 vCPU-minutes."]}}